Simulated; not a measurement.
{"material": "amorphous SiO₂/largely crystalline HfO₂ with an oxide layer of 75% Lu and 25% Sr", "family": "dipole layers between amorphous silica and largely crystalline hafnia", "design": {"dopant": "Lu", "codopant": "Sr", "share": 25}, "added_cations_1e14_per_cm2": {"Lu": 5.44, "Sr": 1.81}, "method": "Learned potentials made this structure. NEP89 quenched the two films, and PET-MAD relaxed them, and then, with every mass set to 25 u, melted the middle of the stack at 5000 K, held it at 3200 K for 4.5 ps, cooled it to 1400 K in 9 ps and then to 100 K, and relaxed it. r²SCAN at 500 eV (PAW, Γ point, dipole correction) then relaxed it for up to 12 steps, towards 0.12 eV/Å. Atoms tagged 0 stayed where the potentials put them, and those tagged 2 moved as one body. The undoped stacks' and crystalline oxides' values were calculated beforehand in the DFT code, with the same PAW files. A threshold shift is the vacuum step of a blank, which is the same stack with a layer of HfO₂, less this stack's.", "check_against_measurements": "This method missed its check: for six elements, differences between mean shifts were 0.32 V off, where 0.25 was allowed and predicting no change gives 0.44. That supports a large change's direction, and not its size. The other quantities are unchecked. No measured shift was compared for Lu. Measured with Sr alone, in other stacks: the most negative of five caps of unknown dose (Kirsch et al., Applied Physics Letters, 2008), whose shifts were 0.25 to 0.6 V in size (Sivasubramani et al., VLSI Symposium 2007).", "limits": "There is no silicon channel, gate metal or fixed charge, and the layer was put at the interface by hand. The potentials have no explicit long-range electrostatics. PET-MAD's energies favour large dipoles more than r²SCAN's do, so it probably exaggerates differences between layers. The slab's free faces can set its gap. The melt's height is fixed by an assumed volume for each oxide, which the added thickness mostly repeats.", "note": "This is one small glass. Its step scatters from glass to glass by 0.6 to 1.2 V, depending on the layer, so only the mean of many is a prediction. A state's shares are as the DFT code divides it among the atoms, and another division would give other shares.", "zero_of_the_shifts": "The blank only adds HfO₂ to HfO₂, which should shift nothing, yet its vacuum step lies 0.26 ± 0.05 V from that of the stack with no layer, for an unknown cause. So the zero of these shifts is unsure by about that much, and those from the blank were mostly more negative than the measured ones.", "threshold_shift_of_all_cells_V": {"mean": -0.418, "standard_error": 0.079, "cells": 126, "mean_from_the_stack_with_no_layer": -0.154}, "r2SCAN": {"vacuum_step_hafnia_less_silica_eV": -1.362, "slab_gap_eV": 3.383, "highest_filled_state_shares": {"O": 0.93, "Si": 0.01, "Hf": 0.01, "Sr": 0.0, "Lu": 0.04}, "lowest_empty_state_shares": {"O": 0.42, "Si": 0.0, "Hf": 0.58, "Sr": 0.0, "Lu": 0.0}, "threshold_shift_V": -0.282, "largest_force_left_eV_per_angstrom": 0.931, "dopants": {"Lu": {"effective_coordination_number": 5.59, "oxygen_bond_angstrom": 2.207, "share_of_its_oxygens_on_Si": 0.38, "share_of_its_oxygens_on_Hf": 0.65}, "Sr": {"effective_coordination_number": 5.51, "oxygen_bond_angstrom": 2.474, "share_of_its_oxygens_on_Si": 0.55, "share_of_its_oxygens_on_Hf": 0.36}}, "Si_O_Si_bridges": 44, "oxygens_on_one_Si": 9, "O_O_bonds": 0}, "structure_from_the_learned_potentials": {"cell_angstrom": [10.5, 10.5, 29.0], "elements": "O O O O O O Si Si Si O O O Si O Si Si Si Si O O O O O Si O O O Si O O Si O O O Si O O O Si O O Si O O O O O Si Si O Si O O O O O Si O O Si O Si O Si Si Si O O Si O O O O Hf Hf O Hf Hf O O Hf O O O Hf O O O O O O O Hf O Hf O O O O O Hf Hf O O O Hf Hf Hf O Hf O Hf O O O Hf O Hf O O O O O Hf O O O O O Hf O O Hf O Hf O O O Hf O O Hf Hf O O Sr Lu O Lu O Sr O O O O O Lu Lu O Lu Lu O O", "tags": "1100110000001101000110000111010110110110110000010000101110000101010101111222211212222121212221212122212221121111211212122121111222121111111122121111111111111111111", "positions_angstrom": [[0.928, 5.212, 12.029], [3.161, 4.951, 10.548], [2.245, 6.961, 6.004], [9.739, 0.756, 5.218], [0.02, 1.344, 10.578], [7.251, 10.131, 9.96], [4.377, 3.445, 6.786], [8.325, 4.834, 6.566], [2.793, 5.748, 6.933], [3.972, 4.904, 6.154], [1.731, 2.239, 8.856], [9.006, 8.667, 5.546], [9.087, 5.991, 15.132], [3.376, 6.088, 12.777], [6.05, 4.673, 8.794], [7.742, 0.247, 11.381], [5.438, 9.182, 6.622], [8.047, 7.608, 6.343], [8.058, 1.578, 6.989], [1.942, 2.891, 11.437], [3.323, 7.552, 10.689], [2.16, 9.079, 7.755], [0.265, 2.458, 6.794], [9.608, 6.411, 8.577], [4.755, 3.789, 8.346], [7.005, 3.946, 9.902], [2.264, 8.316, 13.412], [0.124, 10.368, 11.219], [3.973, 8.956, 5.947], [8.866, 4.267, 11.833], [6.451, 1.424, 6.866], [7.891, 1.838, 11.247], [3.153, 3.748, 13.304], [10.213, 9.863, 7.425], [10.124, 4.934, 11.071], [0.077, 3.888, 9.916], [1.187, 9.284, 5.348], [5.415, 5.982, 9.571], [5.031, 10.11, 12.213], [9.506, 5.06, 7.679], [9.548, 6.18, 10.181], [2.534, 4.67, 12.076], [5.422, 9.258, 8.265], [1.712, 4.614, 7.405], [3.032, 2.526, 6.672], [6.487, 8.022, 6.216], [5.645, 2.652, 6.154], [3.795, 6.25, 9.785], [9.346, 2.083, 6.128], [3.34, 6.514, 8.245], [2.411, 8.58, 6.219], [6.914, 4.845, 7.413], [6.618, 10.337, 12.502], [8.411, 7.38, 7.952], [0.588, 9.423, 9.954], [9.122, 9.982, 11.738], [0.954, 2.583, 10.202], [0.404, 7.352, 8.348], [8.251, 6.157, 5.629], [1.647, 2.975, 7.427], [6.047, 0.08, 6.063], [3.28, 7.654, 12.345], [5.942, 1.275, 8.399], [7.499, 3.425, 11.395], [10.173, 9.781, 5.804], [5.799, 10.424, 9.313], [8.738, 3.546, 5.645], [4.783, 10.471, 10.614], [0.667, 8.96, 8.369], [6.45, 3.592, 12.554], [0.962, 10.482, 12.611], [4.109, 0.476, 13.225], [7.671, 9.427, 18.412], [2.081, 4.367, 22.25], [9.078, 4.361, 22.256], [0.329, 0.226, 21.958], [0.334, 6.95, 23.351], [9.158, 0.329, 17.528], [2.219, 6.758, 20.04], [7.332, 5.476, 21.971], [7.343, 2.661, 19.588], [7.332, 0.227, 21.965], [5.583, 5.807, 23.782], [0.313, 2.947, 21.767], [3.83, 1.698, 23.351], [9.078, 1.49, 19.531], [2.079, 0.558, 23.768], [5.61, 1.469, 19.713], [5.578, 2.995, 23.735], [10.366, 3.877, 18.052], [2.089, 8.25, 23.714], [3.848, 8.2, 21.763], [0.325, 1.699, 23.35], [0.482, 6.365, 18.382], [3.839, 6.952, 23.35], [3.862, 3.856, 18.23], [9.085, 8.248, 23.728], [5.476, 3.692, 15.804], [2.085, 5.811, 23.774], [2.072, 2.997, 23.717], [5.584, 9.612, 22.246], [2.194, 5.279, 18.414], [9.081, 0.552, 23.776], [3.834, 0.227, 21.956], [5.589, 8.249, 23.726], [9.075, 5.544, 18.492], [5.623, 10.456, 18.147], [5.584, 4.362, 22.259], [3.766, 6.491, 18.019], [3.862, 2.492, 19.676], [2.136, 9.291, 20.05], [0.32, 3.034, 16.169], [5.576, 0.552, 23.774], [7.156, 1.438, 17.661], [3.863, 1.261, 17.638], [7.328, 1.698, 23.358], [5.58, 9.331, 20.01], [9.08, 9.612, 22.249], [1.718, 9.632, 16.217], [9.087, 5.805, 23.78], [3.838, 2.948, 21.77], [3.81, 9.286, 18.103], [3.836, 5.474, 21.966], [2.011, 10.401, 18.123], [7.485, 4.077, 18.047], [1.934, 4.336, 16.582], [5.498, 6.766, 20.004], [9.072, 2.996, 23.734], [7.326, 2.945, 21.773], [2.082, 9.616, 22.243], [9.061, 7.155, 19.88], [0.33, 5.473, 21.965], [7.135, 7.921, 19.698], [1.975, 4.026, 20.042], [0.305, 2.607, 19.594], [1.785, 2.082, 15.142], [9.182, 1.801, 16.049], [5.94, 9.448, 16.411], [3.83, 7.912, 19.623], [5.666, 3.985, 20.128], [0.328, 8.198, 21.765], [7.336, 6.952, 23.357], [0.531, 7.887, 19.695], [7.338, 8.197, 21.768], [7.495, 6.363, 14.877], [3.863, 9.264, 15.222], [7.463, 3.079, 16.157], [4.691, 8.53, 12.625], [0.465, 8.923, 14.552], [0.58, 1.466, 17.686], [5.431, 5.127, 13.788], [9.194, 6.447, 16.703], [9.204, 9.511, 16.002], [10.076, 7.008, 14.371], [9.023, 4.121, 20.162], [7.169, 6.706, 18.083], [7.633, 8.12, 16.365], [3.559, 2.964, 16.242], [0.094, 9.52, 18.562], [2.377, 1.683, 13.13], [5.543, 5.287, 18.428], [2.093, 1.468, 19.695], [9.348, 4.336, 15.264]]}, "structure_after_r2SCAN": {"cell_angstrom": [10.5, 10.5, 29.0], "elements": "O O O O O O Si Si Si O O O Si O Si Si Si Si O O O O O Si O O O Si O O Si O O O Si O O O Si O O Si O O O O O Si Si O Si O O O O O Si O O Si O Si O Si Si Si O O Si O O O O Hf Hf O Hf Hf O O Hf O O O Hf O O O O O O O Hf O Hf O O O O O Hf Hf O O O Hf Hf Hf O Hf O Hf O O O Hf O Hf O O O O O Hf O O O O O Hf O O Hf O Hf O O O Hf O O Hf Hf O O Sr Lu O Lu O Sr O O O O O Lu Lu O Lu Lu O O", "tags": "1100110000001101000110000111010110110110110000010000101110000101010101111222211212222121212221212122212221121111211212122121111222121111111122121111111111111111111", "positions_angstrom": [[0.909, 5.27, 11.984], [3.18, 4.987, 10.471], [2.245, 6.961, 6.004], [9.739, 0.756, 5.218], [-0.188, 1.523, 10.348], [7.3, 10.112, 9.93], [4.377, 3.445, 6.786], [8.325, 4.834, 6.566], [2.793, 5.748, 6.933], [3.972, 4.904, 6.154], [1.731, 2.239, 8.856], [9.006, 8.667, 5.546], [8.926, 6.69, 14.167], [3.214, 6.205, 12.652], [6.05, 4.673, 8.794], [7.705, 0.194, 11.388], [5.438, 9.182, 6.622], [8.047, 7.608, 6.343], [8.058, 1.578, 6.989], [1.885, 2.964, 11.372], [3.332, 7.619, 10.524], [2.16, 9.079, 7.755], [0.265, 2.458, 6.794], [9.608, 6.411, 8.577], [4.755, 3.789, 8.346], [6.911, 3.964, 10.007], [2.105, 8.552, 12.987], [0.072, 10.578, 11.003], [3.973, 8.956, 5.947], [8.989, 4.103, 11.689], [6.451, 1.424, 6.866], [7.676, 1.793, 11.323], [3.316, 3.861, 13.057], [10.213, 9.863, 7.425], [10.144, 4.991, 11.0], [0.197, 4.072, 9.781], [1.187, 9.284, 5.348], [5.444, 6.007, 9.579], [5.041, 10.031, 12.188], [9.506, 5.06, 7.679], [9.458, 6.221, 10.18], [2.503, 4.74, 11.969], [5.422, 9.258, 8.265], [1.712, 4.614, 7.405], [3.032, 2.526, 6.672], [6.487, 8.022, 6.216], [5.645, 2.652, 6.154], [3.816, 6.277, 9.733], [9.346, 2.083, 6.128], [3.34, 6.514, 8.245], [2.411, 8.58, 6.219], [6.914, 4.845, 7.413], [6.654, 10.122, 12.502], [8.411, 7.38, 7.952], [0.572, 9.52, 9.893], [9.179, 10.105, 11.712], [0.908, 2.686, 10.131], [0.404, 7.352, 8.348], [8.251, 6.157, 5.629], [1.647, 2.975, 7.427], [6.047, 0.08, 6.063], [3.141, 7.743, 12.145], [5.942, 1.275, 8.399], [7.531, 3.404, 11.436], [10.173, 9.781, 5.804], [5.836, 10.415, 9.296], [8.738, 3.546, 5.645], [4.846, 10.432, 10.599], [0.667, 8.96, 8.369], [6.732, 3.748, 12.797], [0.99, 10.8, 12.295], [4.132, 0.448, 13.108], [7.508, 10.223, 17.452], [1.902, 5.148, 21.209], [8.899, 5.142, 21.215], [0.15, 1.006, 20.917], [0.155, 7.731, 22.31], [8.94, 1.111, 16.605], [2.053, 7.535, 18.987], [7.153, 6.257, 20.93], [7.174, 3.459, 18.554], [7.153, 1.008, 20.924], [5.404, 6.588, 22.741], [0.134, 3.728, 20.726], [3.651, 2.478, 22.31], [8.87, 2.287, 18.55], [1.9, 1.338, 22.727], [5.489, 2.234, 18.771], [5.398, 3.776, 22.695], [10.289, 4.709, 17.081], [1.91, 9.031, 22.673], [3.669, 8.98, 20.722], [0.146, 2.48, 22.309], [0.3, 7.19, 17.326], [3.66, 7.733, 22.31], [3.619, 4.713, 17.277], [8.905, 9.029, 22.687], [5.357, 4.875, 15.121], [1.906, 6.592, 22.733], [1.893, 3.778, 22.676], [5.405, 10.393, 21.206], [1.974, 6.065, 17.387], [8.901, 1.333, 22.735], [3.654, 1.008, 20.915], [5.41, 9.03, 22.685], [8.901, 6.338, 17.433], [5.438, 11.264, 17.181], [5.404, 5.142, 21.218], [3.545, 7.35, 16.876], [3.748, 3.274, 18.64], [1.926, 10.072, 19.052], [0.148, 3.765, 15.281], [5.396, 1.333, 22.733], [6.943, 2.186, 16.62], [3.8, 2.135, 16.731], [7.149, 2.479, 22.317], [5.403, 10.093, 19.01], [8.9, 10.392, 21.208], [1.543, 10.306, 15.398], [8.908, 6.586, 22.739], [3.659, 3.729, 20.729], [3.601, 10.142, 17.197], [3.657, 6.255, 20.925], [1.795, 11.226, 17.212], [7.399, 4.831, 17.006], [1.752, 5.162, 15.516], [5.312, 7.531, 18.886], [8.892, 3.776, 22.693], [7.147, 3.726, 20.732], [1.903, 10.397, 21.202], [8.874, 7.909, 18.845], [0.151, 6.254, 20.924], [6.95, 8.68, 18.655], [1.735, 4.849, 19.046], [0.133, 3.412, 18.62], [1.662, 2.612, 14.616], [9.027, 2.524, 15.083], [5.693, 10.022, 15.555], [3.663, 8.678, 18.619], [5.501, 4.765, 19.048], [0.149, 8.979, 20.724], [7.157, 7.733, 22.317], [0.336, 8.657, 18.671], [7.159, 8.978, 20.727], [7.357, 7.107, 13.876], [3.57, 9.027, 15.022], [7.28, 3.77, 15.029], [4.647, 8.443, 12.529], [0.237, 9.375, 13.898], [0.323, 2.242, 16.823], [5.585, 5.834, 12.875], [9.104, 7.34, 15.655], [9.018, 10.239, 15.054], [9.93, 7.501, 13.238], [8.865, 4.926, 19.131], [7.032, 7.463, 17.012], [7.433, 8.872, 15.313], [3.443, 3.868, 15.261], [-0.125, 10.322, 17.625], [2.459, 1.728, 12.99], [5.394, 6.005, 17.235], [1.947, 2.288, 18.73], [9.111, 5.064, 14.428]]}, "run_times": ["melt and quench of 2 cells with the learned potential PET-MAD, 64 runs (163 atoms): 2,035 to 5,457 s each on 4 vCPUs (AMD EPYC, Intel Xeon).", "r²SCAN relaxation, 127 runs (163 atoms): 138 to 1,285 s each on 16 vCPUs (AMD EPYC, Intel Xeon).", "HSE06 single point, 4 runs (163 atoms): 678 to 1,212 s each on 16 vCPUs (Intel Xeon)."]}